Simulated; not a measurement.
{"formula": "KCoOsP2", "space_group": "I-4m2", "property": "relaxed structure and formation energy", "method": {"name": "r²SCAN", "program": "dft", "known_error": "On compounds other than oxides and halides in our tests, it missed measured formation enthalpies by 0.06 eV per atom and volumes by 1.6% on average. Its competing phases and elements may have used any of our builds. Put on one zero, their energies agreed within 0.13 meV per atom in nine of ten, but about one magnetic run in fifty ended in another state."}, "notes": ["A learned potential took the relaxation's first steps, and DFT finished it. No distortion of lower symmetry was looked for, except any that an order of spins or orbitals brings, so the crystal may be unstable against one.", "The values with spin–orbit coupling rest on a further run, with no atom moved. All the others leave it out.", "The hull is built from a list of measured and predicted phases of these elements, in the same method. Most of those were relaxed by a learned potential and then loosely by DFT, which in a few left the potential's cell as it was.", "In our tests the cohesive energies of 22 transition metals missed by 0.4 eV per atom on average, and a compound carries its elements' errors in proportion.", "The states at the Fermi level are averaged over about 0.1 eV.", "Our list of phases has no other structure of this formula, so none was compared.", "r²SCAN puts the magnetic metals Cr, Fe and Co too low in energy beside many of their compounds, so one that has been made can seem unstable, most of all where that element is among its competing phases. In our tests, the formation energies of CoSb, Co₂P, Zr₂Co, HfCo₂, FeGe, FeSi and Cr₃Si lay about 0.1 to 0.2 eV per atom above measured ones, but those of Pt's alloys with Cr or Fe (CrPt₃, FePt, FePt₃ and Fe₃Pt) lay about as far below."], "values": {"formation_energy_eV_per_atom": -0.571, "energy_above_hull_meV_per_atom": 0, "cohesive_energy_eV_per_atom": 4.66, "band_gap_eV": 0.0, "states_at_fermi_level_per_eV_per_atom": 0.33, "unenhanced_sommerfeld_coefficient_mJ_per_K2_per_mol_of_atoms": 0.78, "density_g_per_cm3": 6.06, "volume_Å3_per_atom": 19.18, "magnetic_order": "none", "formation_energy_with_spin_orbit_eV_per_atom": -0.561, "band_gap_with_spin_orbit_eV": 0.0, "states_at_fermi_level_with_spin_orbit_per_eV_per_atom": 0.34, "dimensions_of_bonding": 3, "is_polar": false, "nearest_neighbours_Å": {"Co–P": 2.27, "Os–P": 2.27, "K–P": 3.4}, "neighbours": {"K": "8 P at 3.40 Å [KP₈ cube]", "Co": "4 P at 2.27 Å and 4 Os at 2.69 Å [CoP₄ tetrahedron, angles 107 to 114°]", "Os": "4 P at 2.27 Å and 4 Co at 2.69 Å [OsP₄ tetrahedron, angles 107 to 114°]", "P": "2 Co at 2.27 Å, 2 Os at 2.27 Å and 4 K at 3.40 Å"}, "shortest_distances_of_other_pairs_Å": {"K–K": 3.81, "Co–Co": 3.81, "Os–Os": 3.81, "K–Co": 3.82, "K–Os": 3.82}, "lowest_mixture_of_other_formulas": [{"formula": "KCo2P2", "space_group": "I4/mmm", "share_of_atoms": 0.5, "formation_energy_eV_per_atom": -0.584, "structure_is_from": "the Materials Project"}, {"formula": "KOs2P2", "space_group": "I4/mmm", "share_of_atoms": 0.5, "formation_energy_eV_per_atom": -0.458, "structure_is_by_analogy": true}], "energy_above_that_mixture_meV_per_atom": -49}, "structure": {"cell": {"a": 3.808, "c": 13.231}, "sites": [["K", "2a", 0, 0, 0], ["Co", "2c", 0, 0.5, 0.25], ["Os", "2d", 0, 0.5, 0.75], ["P", "4e", 0, 0, 0.343]], "relaxed_in": "r²SCAN", "before_relaxation": {"source": "a calculated one from the Alexandria database", "space_group": "I-4m2", "cell": {"a": 3.842, "c": 13.256}, "sites": [["K", "2a", 0, 0, 0], ["Co", "2c", 0, 0.5, 0.25], ["Os", "2d", 0, 0.5, 0.75], ["P", "4e", 0, 0, 0.3433]]}}, "notes_on_the_results": {"notes": ["Through its 4 P, Co shares edges with 4 Os, and corners with 4 Co (Co–P–Co 114°). Through its 4 P, Os shares edges with 4 Co, and corners with 4 Os (Os–P–Os 114°). That count leaves out K.", "The formation energy is relative to bcc K, ferromagnetic fcc Co (lower in r²SCAN than its usual form), hcp Os and black P (measured enthalpies usually start from red P or else from white P, which lies higher).", "The relaxed crystal is itself among the listed phases, one from Alexandria.", "No lower state came from starting with parallel or opposed spins."]}, "run_times": {"relaxation_and_ground_state": ["The learned potential PET-OMat, first guess at the structure, which DFT may not use (5 atoms): 11 s on 4 vCPUs (AMD EPYC).", "r²SCAN single point, 10 runs: from 9 s (5 atoms, 100 k-points, spin-polarised) to 54 s (10 atoms, 200 k-points, spin-polarised, light settings) on 4 vCPUs (Intel Xeon), summing to 3.2 min.", "r²SCAN single point (10 atoms, 288 k-points, spin-polarised, light settings): 29 s on 16 vCPUs (Intel Xeon).", "r²SCAN relaxation (5 atoms, 400 k-points, 5 steps): 20 s on 4 vCPUs (Intel Xeon).", "r²SCAN single point with band energies (5 atoms, 512 k-points, bands at 210 k-points): 29 s on 4 vCPUs (Intel Xeon).", "r²SCAN single point with density of states (5 atoms, 243 k-points, 1,944-point k-mesh for the density of states): 14 s on 4 vCPUs (Intel Xeon).", "r²SCAN+SOC single point with density of states (5 atoms, 243 k-points, 1,944-point k-mesh for the density of states): 25 s on 16 vCPUs (Intel Xeon).", "Together these used 32 vCPU-minutes."]}}